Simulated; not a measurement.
{"formula": "Ca8Ag2Ga", "space_group": "Cm", "property": "magnetic ground state among collinear orders", "method": {"name": "r²SCAN", "program": "dft", "known_error": "On metals with no moment on V to Ni or in an f shell in our tests, it told rightly whether a magnet has a net moment or is an antiferromagnet in 4 of 7, gave moments to 7 of 18 that have no magnetic order, and made weak magnets' moments several times too large. Its competing phases and elements may have used any of our builds. Put on one zero, their energies agreed within 0.13 meV per atom in nine of ten, but about one magnetic run in fifty ended in another state."}, "notes": ["The moments are spins alone, and a site's is that within a sphere whose radius is about 0.4 of its atom's shortest bond.", "The polarisation is averaged over about 0.1 eV, and is negative since it favours the spin of the negative moments."], "caution": "Some of these results are doubtful; see the notes after them.", "structure": {"cell": {"a": 9.1, "b": 13.656, "c": 6.38, "beta": 108.9}, "sites": [["Ca", "2a", 0, 0, 0], ["Ca", "2a", 0.2874, 0, 0.6341], ["Ca", "4b", 0.1359, 0.2869, 0.8095], ["Ca", "4b", 0.3501, 0.3716, 0.4002], ["Ca", "4b", 0.4357, 0.1304, 0.1988], ["Ag", "4b", 0.1518, 0.1866, 0.3285], ["Ga", "2a", 0.6403, 0, 0.9958]], "relaxed_in": "r²SCAN", "starting_structure": "a calculated one from the Alexandria database"}, "values": {"magnetic_order": "ferromagnetic", "kind_of_order_is_decided_in_this_method": true, "net_moment_μB_per_formula_unit": 0.04, "magnetisation_T": 0.001, "site_moments_μB": {"Ga": 0.09}, "spin_polarisation_at_fermi_level_percent": -17, "list_of_orders": [{"order": "weak moments", "energy_meV_per_magnetic_atom": 0}, {"order": "no moments", "energy_meV_per_magnetic_atom": 15.0}]}, "ground_state": {"method": "r²SCAN", "program": "dft", "energy_above_hull_meV_per_atom": 84}, "notes_on_the_results": {"notes": ["By their coarse meshes of k-points, the list's energies can be several meV off.", "DFT often gives a metal weak moments that the real one lacks, so this one's may not be real.", "This is the lowest state found from ten collinear starts. The list's distances and energies, per Ga, are from rougher runs with fewer k-points, on the structure relaxed from parallel spins. With the full k-points, and relaxed only where that promised a gain, the best other state, which has no moments, lies 15.8 meV per Ga higher."]}}